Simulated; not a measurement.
{"formula": "Sc3Al3C2O5", "space_group": "P6_3/mmc", "property": "band gap under pressure", "method": {"name": "r²SCAN, from cells of slightly less and more volume with the shape and atoms relaxed, at 0 K", "program": "dft", "known_error": "In our tests of r²SCAN on nine mostly stiff crystals without moments, the gap's dE/d ln V was on average 1.0 eV from the measured one and its dE/dP 7 meV per GPa, though a soft crystal's error per GPa can be many times that."}, "caution": "Some of these results are doubtful; see the notes after them.", "structure": {"cell": {"a": 3.253, "c": 31.527}, "sites": [["Sc", "2a", 0, 0, 0], ["Sc", "4f", "1/3", "2/3", 0.1596], ["Al", "2b", 0, 0, 0.25], ["Al", "4f", "1/3", "2/3", 0.5692], ["C", "4f", "1/3", "2/3", 0.0464], ["O", "2c", "1/3", "2/3", 0.25], ["O", "4e", 0, 0, 0.1912], ["O", "4f", "1/3", "2/3", 0.6277]], "relaxed_in": "r²SCAN", "starting_structure": "a calculated one from the Materials Project"}, "values": {"gap_slope_with_pressure_meV_per_GPa": -1.9, "gap_slope_with_log_volume_eV": 0.36, "least_direct_gap_slope_with_log_volume_eV": -1.73, "hydrostatic_bulk_modulus_GPa": 195}, "ground_state": {"method": "r²SCAN", "program": "dft", "energy_above_hull_meV_per_atom": 20, "band_gap_eV": 0.64, "magnetic_order": "none"}, "notes_on_the_results": {"notes": ["With 2% less and more volume (steps of 0.02 in ln V), and the shape and atoms relaxed, the pressure changes by +4.05 and −3.74 GPa, which is a bulk modulus of 195 GPa. Each 1% of volume changes a by 0.33% and c by 0.34%.", "The r²SCAN gap changes by −8 meV when squeezed and by +7 meV when stretched, so dE/d ln V is 0.36 eV and dE/dP is −1.9 meV per GPa.", "The least direct gap changes by +35 meV when squeezed and by −34 meV when stretched, so its dE/d ln V is −1.73 eV and its dE/dP is 8.9 meV per GPa.", "A slope of under 1 eV in the volume is within the method's error, so even its sign is unsure.", "The remaining notes are on the crystal's structure and ground state.", "At its size, the gap in r²SCAN is typically 20 to 40% too narrow, by our tests, and can be under half the real one."]}, "run_times": {"this_property": ["r²SCAN relaxation in a fixed cell, 5 runs (26 atoms, 288 k-points): from 16 s (2 steps) to 25 s (4 steps) on 16 vCPUs (AMD EPYC), summing to 95 s.", "r²SCAN single point with band energies, 3 runs (26 atoms, 100 k-points, bands at 22 k-points): 7 to 8 s each on 16 vCPUs (AMD EPYC), summing to 23 s.", "Together these used 31 vCPU-minutes."]}}